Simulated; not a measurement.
{"material": "amorphous Si₀.₆Ta₀.₄O₁.₆N₀.₄ on monolayer MoTe₂", "family": "amorphous insulators on monolayer channels", "design": {"channel": "MoTe2", "host": "Si", "guest": "Ta", "share": 0.4, "nitrogen": 0.2}, "what": "one periodic stack of amorphous Si₀.₆Ta₀.₄O₁.₆N₀.₄ and monolayer MoTe₂, with two interfaces", "formula": "Mo12Ta20H8N20O84Si30Te24", "method": "A stack is periodic, with one perfect trigonal prismatic sheet of 12 formula units between the two faces of a film of the insulator. The film was melted and quenched alone by the learned potential PET-MAD, with every mass set to 25 u, and four hydrogens on each face, which extra anions balance (two H₂O in an oxide). Restraints kept it within 21 Å, the anions apart, and each hydrogen on an anion near its face. That potential, with D3's dispersion, laid the sheet on the film and set the stack's height. Then r²SCAN+rVV10 relaxed its atoms for up to about eight steps at Γ, and r²SCAN at one other k-point lined up the sheet and the film's middle by the potentials at their atoms. The insulator's edges are medians over 6 cells of the glass alone, which PET-MAD quenched and r²SCAN relaxed. They are from PBE0 with 1/ε∞ of exact exchange, in one snapshot of PET-MAD's zero-point and 300 K vibrations. The sheet is cut from the 2H crystal, as r²SCAN+rVV10 relaxes that. Its edges are the free sheet's in HSE06, each moved as spin–orbit coupling moves r²SCAN's. The code is our DFT code, but for the crystal, the spin–orbit shifts and the glass's ε∞, which are VASP's.", "check_against_measurements": {"summary": "This method failed its check, against 20 barriers for holes by photoemission on MoS₂ and WS₂ of one or more layers. A change of insulator was 1.31 eV off (root mean square), where 0.5 was allowed and predicting no change gives 1.28. The values were 1.0 eV off, and the worst, one each of TiO₂ and ZnO, 2.5 eV. Three changes of channel on silica were 0.95 eV off, against 0.57. Six conduction edges by internal photoemission were from 0.4 eV too low to 1.4 eV too high. These figures are from before hydrogen was tethered to the anions in the melt. The channel's gap, which the barrier for electrons subtracts, is unchecked, as are the density, the permittivity and the bonds.", "properties": {}}, "caveats": ["The barriers rest on the dipoles of the film's faces, which the potential and the assumed amount of hydrogen set, and the standard errors leave that out. The potential feels no long-range field, and nothing keeps a film unpolarised. So a stack's barriers are for the film's middle, between faces whose own can differ by 2 eV. An insulator that is grown on a sheet may meet it quite differently, and its screening of the sheet's gap isn't included.", "A stack has a gap if r²SCAN gives it over 0.3 eV at its one k-point. The others are averaged in, and the mean is unsound if they are the majority.", "By our own rule, a cell is partly crystallised if its cations' strongest Bragg peak is over half a perfect crystal's. Glassy ones have 0.15 to 0.4 of it, and some lie between.", "The hybrid's gaps of these glasses can miss those of real films by about 2 eV either way. Silica's is 9.9 eV against a measured 8.9 (Afanas'ev and Stesmans, 2000).", "The quick quench leaves defects in some films, such as molecules of water, or silicon with under four anions."], "against_photoemission": "This very pair wasn't compared. In the check's SiO₂ on multilayer MoTe₂, the insulator's conduction edge over the channel's valence edge is 0.28 eV below one group's measured value. Nitrogen moves the valence edge, and this design may miss by another amount.", "this_stack": {"electron_barrier_ev": 1.082, "hole_barrier_ev": 3.011, "r2scan_gap_at_one_k_point_ev": 0.987}, "mean_of_all_stacks": {"electron_barrier_ev": 0.957, "hole_barrier_ev": 3.138, "percent_with_a_gap": 93.75}, "partly_crystallised": false, "strongest_bragg_peak_of_the_cations": 0.162, "closest_pair_across_without_hydrogen": {"atoms": "Te–O", "angstrom": 3.18}, "hydrogens_on_no_anion": 0, "oxygens_with_two_or_more_hydrogens": 0, "silicons_with_under_four_anions": 0, "quench_ps": 13.8, "structure_from_learned_potential": {"lattice_angstrom": [[12.271, 0.0, 0.0], [-6.135, 10.627, 0.0], [0.0, 0.0, 29.097]], "sites_fractional": [["Mo", 0.1463, 0.6594, 0.0793], ["Te", 0.8139, 0.3283, 0.0171], ["Te", 0.8121, 0.3254, 0.141], ["Mo", 0.3134, 0.993, 0.0795], ["Te", 0.9787, 0.659, 0.018], ["Te", 0.9804, 0.6597, 0.1415], ["Mo", 0.1457, 0.1595, 0.0802], ["Te", 0.8123, 0.8254, 0.018], ["Te", 0.8124, 0.8262, 0.1409], ["Mo", 0.3124, 0.493, 0.0796], ["Te", 0.9798, 0.1594, 0.0178], ["Te", 0.9776, 0.1591, 0.1411], ["Mo", 0.478, 0.8256, 0.0782], ["Te", 0.1467, 0.4932, 0.0171], ["Te", 0.1456, 0.4928, 0.1412], ["Mo", 0.4782, 0.3256, 0.0803], ["Te", 0.1453, 0.9925, 0.0187], ["Te", 0.1469, 0.9927, 0.1416], ["Mo", 0.6456, 0.6596, 0.0798], ["Te", 0.3121, 0.3253, 0.0183], ["Te", 0.3121, 0.3268, 0.142], ["Mo", 0.812, 0.9929, 0.0789], ["Te", 0.4792, 0.6581, 0.0174], ["Te", 0.4791, 0.6611, 0.141], ["Mo", 0.6457, 0.162, 0.0781], ["Te", 0.3116, 0.8259, 0.0167], ["Te", 0.3133, 0.8259, 0.1408], ["Mo", 0.8131, 0.4931, 0.08], ["Te", 0.4776, 0.1603, 0.0172], ["Te", 0.48, 0.1594, 0.1413], ["Mo", 0.9793, 0.8259, 0.08], ["Te", 0.6449, 0.4915, 0.0192], ["Te", 0.646, 0.4934, 0.1418], ["Mo", 0.9794, 0.3267, 0.0792], ["Te", 0.6459, 0.9935, 0.0168], ["Te", 0.6427, 0.9943, 0.1388], ["Si", 0.286, 0.3366, 0.4161], ["O", 0.7563, 0.0211, 0.7158], ["O", 0.5805, 0.3694, 0.3481], ["Ta", 0.7015, 0.537, 0.3323], ["Si", 0.6987, 0.5737, 0.545], ["O", 0.1238, 0.2248, 0.4214], ["Si", 0.8942, 0.7979, 0.3959], ["O", 0.6044, 0.664, 0.7356], ["Ta", 0.9876, 0.2408, 0.3029], ["O", 0.4911, 0.2073, 0.6992], ["N", 0.464, 0.6659, 0.4788], ["O", 0.0556, 0.8278, 0.8299], ["O", 0.6459, 0.0054, 0.578], ["Ta", 0.6129, 0.7216, 0.6077], ["N", 0.5491, 0.5037, 0.522], ["O", 0.0177, 0.5147, 0.6946], ["Si", 0.9313, 0.7965, 0.7356], ["O", 0.8837, 0.5968, 0.8512], ["O", 0.1811, 0.8606, 0.4823], ["O", 0.7767, 0.8236, 0.4042], ["Si", 0.3203, 0.5212, 0.6485], ["O", 0.2706, 0.6674, 0.8485], ["O", 0.073, 0.1521, 0.3274], ["O", 0.3992, 0.1964, 0.6187], ["O", 0.1743, 0.0175, 0.9072], ["O", 0.9985, 0.9214, 0.3667], ["Ta", 0.1533, 0.8734, 0.6067], ["N", 0.2528, 0.6273, 0.3406], ["Si", 0.4389, 0.1198, 0.6537], ["O", 0.4589, 0.6813, 0.3833], ["O", 0.6923, 0.627, 0.5964], ["O", 0.9833, 0.5763, 0.4443], ["O", 0.2506, 0.6334, 0.4332], ["O", 0.6466, 0.5483, 0.2704], ["O", 0.0792, 0.8608, 0.7234], ["Si", 0.9823, 0.6803, 0.8101], ["Si", 0.1171, 0.5773, 0.653], ["O", 0.9917, 0.2862, 0.3646], ["N", 0.8561, 0.6497, 0.3762], ["O", 0.1094, 0.7423, 0.3753], ["O", 0.218, 0.0278, 0.4175], ["O", 0.3883, 0.0344, 0.4842], ["Si", 0.3068, 0.5963, 0.3887], ["O", 0.8143, 0.4939, 0.295], ["N", 0.4493, 0.618, 0.6201], ["O", 0.0767, 0.6385, 0.7932], ["Ta", 0.3128, 0.6561, 0.4955], ["O", 0.6763, 0.8356, 0.659], ["N", 0.941, 0.0025, 0.8609], ["Si", 0.9988, 0.4142, 0.7352], ["Si", 0.7084, 0.3426, 0.5189], ["Si", 0.9434, 0.494, 0.3042], ["O", 0.3724, 0.9242, 0.4108], ["Si", 0.4298, 0.523, 0.4978], ["N", 0.4482, 0.3731, 0.7711], ["O", 0.3558, 0.4604, 0.6925], ["O", 0.8267, 0.3284, 0.8513], ["Si", 0.3233, 0.1529, 0.5705], ["Si", 0.2864, 0.9635, 0.4426], ["O", 0.0631, 0.6274, 0.2842], ["Si", 0.6544, 0.1371, 0.5942], ["N", 0.6158, 0.9419, 0.3955], ["O", 0.4589, 0.132, 0.2722], ["N", 0.3064, 0.8104, 0.7555], ["Si", 0.6978, 0.9714, 0.2779], ["Si", 0.9745, 0.617, 0.3915], ["O", 0.542, 0.0902, 0.6332], ["O", 0.8181, 0.6986, 0.5202], ["Si", 0.8113, 0.653, 0.8816], ["Ta", 0.8705, 0.151, 0.6703], ["O", 0.9775, 0.2879, 0.7075], ["O", 0.4425, 0.9277, 0.835], ["Ta", 0.0177, 0.0853, 0.5775], ["N", 0.5069, 0.0955, 0.3508], ["O", 0.5846, 0.0021, 0.2759], ["N", 0.8867, 0.891, 0.7636], ["O", 0.371, 0.0541, 0.7767], ["Ta", 0.2371, 0.635, 0.7903], ["O", 0.2132, 0.4084, 0.6182], ["O", 0.5466, 0.0028, 0.7526], ["O", 0.0874, 0.5143, 0.5144], ["Si", 0.9799, 0.4597, 0.4738], ["Si", 0.7106, 0.0472, 0.4385], ["Si", 0.4885, 0.3561, 0.4953], ["Si", 0.6822, 0.0221, 0.7651], ["O", 0.8306, 0.0984, 0.2905], ["O", 0.605, 0.3384, 0.4798], ["N", 0.6766, 0.8903, 0.7872], ["N", 0.2904, 0.4916, 0.5284], ["O", 0.1105, 0.296, 0.2547], ["Si", 0.3127, 0.9181, 0.521], ["O", 0.4064, 0.3162, 0.2827], ["Si", 0.7054, 0.9544, 0.5406], ["O", 0.2763, 0.4511, 0.3934], ["O", 0.1203, 0.4633, 0.7676], ["Ta", 0.8063, 0.8812, 0.8195], ["N", 0.965, 0.1008, 0.6385], ["Ta", 0.1474, 0.0831, 0.3667], ["O", 0.6281, 0.1202, 0.4352], ["O", 0.0564, 0.7564, 0.5612], ["O", 0.8357, 0.7688, 0.6931], ["Si", 0.474, 0.0214, 0.2987], ["O", 0.8385, 0.3737, 0.4917], ["Si", 0.9987, 0.2497, 0.4173], ["Ta", 0.2169, 0.8426, 0.7068], ["O", 0.8517, 0.0062, 0.5526], ["O", 0.6996, 0.5455, 0.9113], ["O", 0.4008, 0.2391, 0.5286], ["O", 0.1974, 0.1619, 0.5756], ["O", 0.8957, 0.6752, 0.767], ["N", 0.2821, 0.9926, 0.5661], ["N", 0.3876, 0.3874, 0.4616], ["O", 0.2513, 0.5964, 0.6707], ["O", 0.9642, 0.8115, 0.4445], ["O", 0.9169, 0.7667, 0.9139], ["O", 0.8716, 0.3815, 0.7616], ["O", 0.2549, 0.0743, 0.3247], ["O", 0.6331, 0.8038, 0.5518], ["N", 0.655, 0.2228, 0.553], ["O", 0.6638, 0.8555, 0.3123], ["O", 0.0594, 0.9425, 0.6177], ["O", 0.3664, 0.5828, 0.78], ["Ta", 0.9905, 0.8074, 0.5078], ["Ta", 0.2011, 0.7337, 0.3234], ["N", 0.3405, 0.8019, 0.529], ["O", 0.0223, 0.9581, 0.5286], ["O", 0.0202, 0.3684, 0.4468], ["O", 0.6917, 0.9805, 0.4877], ["O", 0.3175, 0.2551, 0.3789], ["Ta", 0.4824, 0.235, 0.7624], ["Ta", 0.0346, 0.9149, 0.8801], ["Si", 0.5247, 0.0202, 0.397], ["O", 0.7668, 0.1501, 0.7926], ["O", 0.1393, 0.7274, 0.6543], ["N", 0.3055, 0.9742, 0.6671], ["O", 0.9587, 0.5003, 0.3602], ["O", 0.8634, 0.1263, 0.4292], ["O", 0.6334, 0.6345, 0.351], ["O", 0.0432, 0.2471, 0.5532], ["O", 0.7453, 0.4735, 0.5475], ["Si", 0.7702, 0.2872, 0.7996], ["O", 0.3431, 0.8838, 0.2985], ["Ta", 0.6271, 0.7926, 0.3727], ["O", 0.0807, 0.517, 0.6034], ["O", 0.7824, 0.195, 0.6306], ["O", 0.9495, 0.3716, 0.2862], ["Ta", 0.4446, 0.5116, 0.7474], ["Ta", 0.4338, 0.2146, 0.3252], ["Ta", 0.7266, 0.8278, 0.7194], ["O", 0.7592, 0.7241, 0.8469], ["Ta", 0.1372, 0.4218, 0.5617], ["Si", 0.4159, 0.9492, 0.7826], ["N", 0.6313, 0.2773, 0.7896], ["O", 0.7218, 0.923, 0.229], ["H", 0.7893, 0.9874, 0.2112], ["H", 0.4703, 0.4009, 0.2738], ["H", 0.6862, 0.5228, 0.2476], ["H", 0.1798, 0.2799, 0.2569], ["H", 0.39, 0.845, 0.8487], ["H", 0.9731, 0.0958, 0.8657], ["H", 0.8539, 0.4148, 0.8587], ["H", 0.6466, 0.4652, 0.8971]]}, "structure_after_r2scan": {"lattice_angstrom": [[12.271, 0.0, 0.0], [-6.135, 10.627, 0.0], [0.0, 0.0, 29.097]], "sites_fractional": [["Mo", 0.0703, 0.6111, 0.0799], ["Te", 0.7363, 0.2774, 0.0173], ["Te", 0.7358, 0.2757, 0.142], ["Mo", 0.2371, 0.9432, 0.0793], ["Te", 0.9026, 0.6083, 0.0182], ["Te", 0.9029, 0.6096, 0.1418], ["Mo", 0.0711, 0.1117, 0.0793], ["Te", 0.7355, 0.7758, 0.0174], ["Te", 0.7357, 0.7753, 0.1412], ["Mo", 0.2368, 0.4427, 0.0797], ["Te", 0.9032, 0.1107, 0.0179], ["Te", 0.9046, 0.1117, 0.1402], ["Mo", 0.4008, 0.7752, 0.0791], ["Te", 0.0703, 0.4442, 0.0181], ["Te", 0.07, 0.4439, 0.1415], ["Mo", 0.401, 0.2743, 0.0799], ["Te", 0.068, 0.9425, 0.0184], ["Te", 0.0693, 0.943, 0.1409], ["Mo", 0.5688, 0.6103, 0.0796], ["Te", 0.2369, 0.2769, 0.0174], ["Te", 0.2366, 0.2765, 0.1418], ["Mo", 0.7363, 0.9424, 0.0794], ["Te", 0.4023, 0.6092, 0.0175], ["Te", 0.4025, 0.6103, 0.1416], ["Mo", 0.5694, 0.1116, 0.0793], ["Te", 0.2353, 0.7765, 0.0172], ["Te", 0.2367, 0.7773, 0.1417], ["Mo", 0.7368, 0.4421, 0.08], ["Te", 0.4025, 0.11, 0.0173], ["Te", 0.4027, 0.109, 0.1418], ["Mo", 0.9011, 0.7746, 0.0795], ["Te", 0.5685, 0.4416, 0.0188], ["Te", 0.5689, 0.4426, 0.1413], ["Mo", 0.9023, 0.2779, 0.0795], ["Te", 0.5692, 0.9433, 0.0179], ["Te", 0.5678, 0.9431, 0.1403], ["Si", 0.302, 0.3499, 0.4161], ["O", 0.7808, 0.0313, 0.7158], ["O", 0.595, 0.3837, 0.3494], ["Ta", 0.7148, 0.5493, 0.3324], ["Si", 0.7156, 0.5871, 0.5448], ["O", 0.1401, 0.2404, 0.4218], ["Si", 0.9084, 0.812, 0.3956], ["O", 0.6288, 0.6707, 0.7352], ["Ta", 1.0, 0.2552, 0.3026], ["O", 0.512, 0.2194, 0.6984], ["N", 0.4764, 0.6765, 0.4787], ["O", 0.0678, 0.8294, 0.8322], ["O", 0.6627, 0.0152, 0.5773], ["Ta", 0.6317, 0.7382, 0.6065], ["N", 0.5668, 0.5173, 0.521], ["O", 0.0408, 0.5315, 0.6961], ["Si", 0.9547, 0.8054, 0.7367], ["O", 0.8925, 0.5972, 0.8504], ["O", 0.1969, 0.8725, 0.4818], ["O", 0.7915, 0.8381, 0.4045], ["Si", 0.341, 0.5321, 0.6473], ["O", 0.3029, 0.6831, 0.8469], ["O", 0.0868, 0.1673, 0.3284], ["O", 0.4159, 0.2073, 0.6185], ["O", 0.1926, 0.0103, 0.911], ["O", 0.0123, 0.9335, 0.3656], ["Ta", 0.1694, 0.8822, 0.6057], ["N", 0.2634, 0.6368, 0.3396], ["Si", 0.4578, 0.1315, 0.6529], ["O", 0.4728, 0.6985, 0.3826], ["O", 0.7093, 0.6417, 0.5959], ["O", 0.0007, 0.5923, 0.4448], ["O", 0.2637, 0.6453, 0.4324], ["O", 0.6578, 0.562, 0.2713], ["O", 0.103, 0.8732, 0.7244], ["Si", 0.9975, 0.6839, 0.8115], ["Si", 0.1365, 0.5881, 0.653], ["O", 0.013, 0.3071, 0.3641], ["N", 0.8715, 0.6639, 0.3767], ["O", 0.1258, 0.7556, 0.3757], ["O", 0.2339, 0.0413, 0.4169], ["O", 0.4032, 0.0479, 0.4836], ["Si", 0.3209, 0.6097, 0.3877], ["O", 0.8269, 0.5079, 0.2958], ["N", 0.468, 0.6336, 0.6185], ["O", 0.0963, 0.6438, 0.7978], ["Ta", 0.3247, 0.6673, 0.4946], ["O", 0.6979, 0.8444, 0.6597], ["N", 0.9582, 0.003, 0.8635], ["Si", 0.0198, 0.4253, 0.735], ["Si", 0.7269, 0.3562, 0.5193], ["Si", 0.9564, 0.5079, 0.3044], ["O", 0.3886, 0.9356, 0.4114], ["Si", 0.4459, 0.5351, 0.4974], ["N", 0.4674, 0.3821, 0.7706], ["O", 0.3805, 0.4713, 0.69], ["O", 0.845, 0.333, 0.8506], ["Si", 0.3402, 0.1646, 0.5701], ["Si", 0.3012, 0.9761, 0.4418], ["O", 0.0746, 0.6406, 0.2839], ["Si", 0.6738, 0.1482, 0.5936], ["N", 0.6328, 0.9578, 0.3954], ["O", 0.4725, 0.1472, 0.2732], ["N", 0.3263, 0.8191, 0.7554], ["Si", 0.7095, 0.9872, 0.2783], ["Si", 0.9901, 0.6314, 0.3915], ["O", 0.5602, 0.1013, 0.6321], ["O", 0.8361, 0.7101, 0.5197], ["Si", 0.8219, 0.6528, 0.8826], ["Ta", 0.8903, 0.1623, 0.6701], ["O", 0.0003, 0.3026, 0.7054], ["O", 0.4695, 0.9426, 0.8338], ["Ta", 0.0351, 0.0967, 0.5771], ["N", 0.5183, 0.1097, 0.3519], ["O", 0.5958, 0.0161, 0.2778], ["N", 0.904, 0.8906, 0.7668], ["O", 0.3921, 0.0631, 0.7758], ["Ta", 0.258, 0.6457, 0.79], ["O", 0.2339, 0.4198, 0.6166], ["O", 0.5673, 0.0091, 0.7507], ["O", 0.1088, 0.5327, 0.5142], ["Si", 0.9994, 0.4765, 0.4741], ["Si", 0.7285, 0.0636, 0.4377], ["Si", 0.5064, 0.3688, 0.4951], ["Si", 0.703, 0.0289, 0.7643], ["O", 0.8422, 0.1113, 0.2933], ["O", 0.6243, 0.3524, 0.4798], ["N", 0.6976, 0.897, 0.7859], ["N", 0.3056, 0.5016, 0.5274], ["O", 0.1156, 0.301, 0.2532], ["Si", 0.33, 0.9312, 0.5203], ["O", 0.4225, 0.3328, 0.2833], ["Si", 0.7229, 0.9656, 0.5394], ["O", 0.2948, 0.4661, 0.3938], ["O", 0.1403, 0.4725, 0.7675], ["Ta", 0.8222, 0.8859, 0.8218], ["N", 0.9845, 0.1103, 0.6388], ["Ta", 0.1607, 0.0963, 0.3658], ["O", 0.645, 0.1356, 0.4353], ["O", 0.0724, 0.7663, 0.5603], ["O", 0.8623, 0.783, 0.6934], ["Si", 0.4854, 0.0358, 0.2998], ["O", 0.8589, 0.3908, 0.4927], ["Si", 0.017, 0.2674, 0.4165], ["Ta", 0.2384, 0.8523, 0.7058], ["O", 0.868, 0.0147, 0.5531], ["O", 0.711, 0.5457, 0.9126], ["O", 0.4203, 0.2526, 0.5289], ["O", 0.2149, 0.175, 0.5747], ["O", 0.9197, 0.6799, 0.7656], ["N", 0.2984, 0.0045, 0.5656], ["N", 0.4046, 0.399, 0.4614], ["O", 0.2707, 0.6056, 0.6702], ["O", 0.9809, 0.8287, 0.4441], ["O", 0.9282, 0.7629, 0.9155], ["O", 0.8908, 0.3888, 0.761], ["O", 0.2672, 0.0892, 0.3234], ["O", 0.6484, 0.8144, 0.5493], ["N", 0.6749, 0.2355, 0.5529], ["O", 0.6789, 0.8706, 0.3125], ["O", 0.079, 0.9543, 0.6176], ["O", 0.3857, 0.5919, 0.7778], ["Ta", 0.0087, 0.82, 0.5067], ["Ta", 0.2136, 0.7454, 0.3228], ["N", 0.3563, 0.8142, 0.5285], ["O", 0.0396, 0.9699, 0.5285], ["O", 0.0391, 0.3852, 0.447], ["O", 0.7134, 0.9984, 0.4871], ["O", 0.3323, 0.2682, 0.3786], ["Ta", 0.5021, 0.2439, 0.7618], ["Ta", 0.0506, 0.9137, 0.8845], ["Si", 0.5405, 0.035, 0.3974], ["O", 0.7853, 0.1574, 0.7919], ["O", 0.1613, 0.7379, 0.6526], ["N", 0.3256, 0.9861, 0.6673], ["O", 0.973, 0.5139, 0.3605], ["O", 0.8812, 0.1442, 0.428], ["O", 0.65, 0.6502, 0.3516], ["O", 0.0582, 0.257, 0.5531], ["O", 0.7602, 0.4854, 0.5485], ["Si", 0.7896, 0.2944, 0.7988], ["O", 0.3549, 0.8985, 0.2994], ["Ta", 0.6421, 0.8058, 0.3723], ["O", 0.095, 0.523, 0.6043], ["O", 0.8005, 0.2033, 0.63], ["O", 0.9607, 0.385, 0.2863], ["Ta", 0.4657, 0.5215, 0.746], ["Ta", 0.4469, 0.2299, 0.3254], ["Ta", 0.7495, 0.8358, 0.72], ["O", 0.7715, 0.727, 0.8482], ["Ta", 0.1545, 0.4324, 0.5613], ["Si", 0.4379, 0.9587, 0.7814], ["N", 0.6507, 0.2849, 0.7886], ["O", 0.7258, 0.9452, 0.2274], ["H", 0.8075, 0.9567, 0.2202], ["H", 0.4866, 0.4151, 0.2719], ["H", 0.6994, 0.5423, 0.2471], ["H", 0.1911, 0.2948, 0.2531], ["H", 0.4172, 0.8615, 0.8486], ["H", 0.9932, 0.0965, 0.8693], ["H", 0.8646, 0.4159, 0.8604], ["H", 0.6453, 0.4701, 0.8989]]}, "definitions": "The barrier for holes is the channel's valence edge less the insulator's, and that for electrons is the insulator's conduction edge less the channel's. By our own rule, the glass's valence edge passes over one filled level for every 20 anions, which in oxides usually puts it 0.2 to 0.7 eV under the highest, and with nitrogen can put it further. Its conduction edge passes over up to as many empty levels that are spread over fewer than ten atoms.", "run_times": ["r²SCAN and HSE06 on the channel in our DFT code, 2 runs (3 to 12 atoms): 17 to 235 s each on 16 vCPUs (AMD EPYC, Intel Xeon).", "melt, quench and vibrations of the glass with PET-MAD, 6 runs (105 atoms): 845 to 952 s each on 4 vCPUs (Intel Xeon).", "r²SCAN relaxation of the glass in our DFT code, 6 runs (105 atoms): 141 to 367 s each on 16 vCPUs (AMD EPYC, Intel Xeon).", "levels of the glass in our DFT code, once with HSE06 and twice with dielectric-dependent PBE0, 6 runs (105 atoms): 187 to 433 s each on 16 vCPUs (AMD EPYC, Intel Xeon).", "melt and quench of the film with PET-MAD, 16 runs (162 atoms): 2,442 to 3,248 s each on 4 vCPUs (AMD EPYC).", "relaxation of the sheet on the film with PET-MAD and D3, 16 runs (198 atoms): 333 to 951 s each on 4 vCPUs (AMD EPYC, Intel Xeon).", "r²SCAN+rVV10 relaxation of the stack in our DFT code, 16 runs (198 atoms): 106 to 210 s each on 16 vCPUs (AMD EPYC, Intel Xeon)."]}